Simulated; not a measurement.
{"formula": "Sr3WN4", "space_group": "Pmn2_1", "property": "point defect", "of": {"defect": "O on N's site", "site": ["N", "4b", 0.2023, 0.692, 0.5525]}, "method": {"name": "r²SCAN supercell at one k-point, searched from several starting structures in PBEsol, corrected for its size, and set against HSE06's band edges", "program": "VASP 6.6.1, with our DFT code for the band edges and the permittivity, and pydefect 0.10.1 for the correction"}, "notes": ["The remaining notes are on the crystal's structure and ground state.", "The gap in r²SCAN is typically 20 to 30% too narrow, by our tests."], "caution": "Some of these results are doubtful; see the notes after them.", "values": {"host_band_gap_eV": 3.13, "stable_charges": null, "transition_levels": [{"charges": "+1/0", "above_valence_band_eV": null, "below_conduction_band_eV": null}, {"charges": "0/-1", "above_valence_band_eV": null, "below_conduction_band_eV": null}], "formation_energy_with_fermi_level_at_valence_band_top_eV": {"+1": -0.73, "0": null, "-1": 4.5}, "formation_energy_with_fermi_level_in_mid_gap_eV": null, "growth_for_these_energies": {"favours_the_defect": "most", "chemical_potentials_from_elements_at_0_K_eV": {"O": -5.06, "N": -1.03}, "in_equilibrium_with": ["solid Sr₅W₂N₇ (structure by analogy)", "solid SrO from the Materials Project"]}, "unpaired_electrons": {"+1": 0, "0": 1, "-1": 0}}, "structure": {"cell": {"a": 7.922, "b": 6.885, "c": 5.69}, "sites": [["Sr", "2a", 0, 0.1437, 0], ["Sr", "4b", 0.2433, 0.3255, 0.4989], ["W", "2a", 0, 0.821, 0.4662], ["N", "2a", 0, 0.0878, 0.5459], ["N", "2a", 0, 0.8161, 0.142], ["N", "4b", 0.2023, 0.692, 0.5525]], "relaxed_in": "r²SCAN", "starting_structure": "a calculated one from the Open Quantum Materials Database"}, "ground_state": {"method": "r²SCAN", "program": "our DFT code", "energy_above_hull_meV_per_atom": 49, "magnetic_order": "none"}, "notes_on_the_results": {"notes": ["Charges from +1 to −1 were calculated, in a supercell of 64 atoms whose images lie 11.4 Å apart. There, at one mean-value k-point, away from Γ, VASP relaxed 13 defect structures with PBEsol, and then, with r²SCAN, the best at each charge that the defect held. A relaxation stops, often at its first step in the second functional, once it is predicted to gain under 4 meV more in the first or 8 meV in the second, and that gain is counted. One that runs out of steps may have up to 50 meV left. The size correction (after Kumagai and Oba) uses a static permittivity of 8.9 to 11.7 by axis. Of three sites it is on the one that is lowest at a charge of +1, by 0.02 and 0.02 eV in PBEsol. Its other charges were started only there, and on another site its levels may differ.", "Aligned by the mean electrostatic potential, HSE06's valence-band top lies 0.49 eV below r²SCAN's, and its conduction-band bottom 0.16 eV above r²SCAN's, whose gap is 2.48 eV with the supercell's settings. These values leave out spin–orbit coupling, which hardly changes the ground state's gap. Unless it is said below, a deep level stays put while those edges move, so its depth changes by that edge's shift.", "The charges' crossing (+1/−1) lies 2.61 eV above the valence-band top.", "At a charge of +1, it has 1 W at 1.93 Å and 3 Sr at 2.56 to 2.66 Å, where N had 1 W at 1.90 Å and 3 Sr at 2.56 to 2.63 Å. At a charge of −1, it has 4 Sr at 2.28 to 2.64 Å, where N had 1 W at 1.90 Å and 3 Sr at 2.56 to 2.63 Å (of which 1 W is now 3.75 Å away), and lies 1.5 Å off the site. At a charge of 0 the defect has the localised electron. 35% of its orbital is on one W, with 11% on one O and 10% on one N nearby. The W's 3 bonds to N, of 1.82 to 1.86 Å, lengthen by 0.01 Å, and its bond to O, of 1.93 Å, lengthens by 0.09 Å.", "The following capture's numbers are only for information, and aren't settled, since the energy of one of its two charges isn't. At a charge of 0 the defect can capture a hole from the valence-band top, which frees 2.48 eV. The atoms then move, by 4.0 amu^½ Å in mass-weighted distance, and give 0.89 eV to phonons, so the emission peaks at 1.60 eV. Of that relaxation, 0.21 eV is the correction for the cell's size, mostly for the ions' polarisation beyond it. The motion and its forces are only those within the cell. By the forces that set off that motion, the phonons' mean energy is 46 meV, and so the Huang–Rhys factor is 19. That makes the band 0.48 eV wide at half its height in the cold, and 0.56 eV at 300 K. The two states' parabolas cross 0.72 eV up, which is the classical barrier to capture without light. Any error in HSE06's gap passes into these energies.", "At a charge of 0 the electron is loosely trapped. In our tests such ones came out up to 1.1 eV deeper than in HSE06, so that charge's energy and levels aren't settled. That charge may be the lowest in mid-gap, so the energy there isn't settled.", "These numbers aren't settled, and are only for information. The charges that came out stable are +1, 0 and −1. With the Fermi level at the valence-band top, the formation energy came out at 1.75 eV at a charge of 0. A localised carrier's energy is from an orbital of the distorted cell without it, and moves with its band edge from r²SCAN to HSE06. Counted from the valence-band top, the runs put the level (+1/0) at 2.48 eV and the level (0/−1) at 2.74 eV. In mid-gap the formation energy came out at 0.84 eV.", "N₂ and O₂ are taken as no richer than at 1000 K and 1 bar, and all else is at 0 K. With the Fermi level less than 0.73 eV above the valence-band top its energy is below zero, so it would form until it had pushed the Fermi level back.", "Only the nearest neighbours are listed, so longer bonds may be left out. HSE06 often makes so wide a gap too narrow, by a few tenths of an eV or, in the widest, by over 2 eV, so levels may lie further from one edge or both than is given, and one just inside the true gap may be missed. The edges' error also passes into the formation energies of charged states, and of those with a shallow or localised carrier.", "The remaining notes are on the crystal's structure and ground state.", "The crystal lies 49 meV per atom above another structure of this formula, one built by analogy with a form of Sr₃MoN₄, in space group C2/c."], "on_the_method": {"known_error": "Twenty donors' levels were 0.15 eV from measured ones on average, but the seven deeper than 0.1 eV were 0.4 off and the worst 1.4; formation energies were 0.5 eV off for Schottky and Frenkel pairs, nearly all in halides, and a like calculation of neutral oxygen vacancies was 0.8 eV off."}}, "run_times": {"this_property": ["Our DFT code, r²SCAN single point (16 atoms, 36 k-points): 10 s on 4 vCPUs (AMD EPYC).", "Our DFT code, HSE06 single point with band energies (16 atoms, 36 k-points, bands at 1 k-point): 65 s on 16 vCPUs (AMD EPYC).", "Our DFT code, r²SCAN single point with band energies (16 atoms, 90 k-points, bands at 4 k-points): 20 s on 4 vCPUs (AMD EPYC).", "Our DFT code, r²SCAN DFPT Γ-point phonons, permittivity and Born charges with their ground state (16 atoms, 48 k-points, further k-points of its own for the field's response): 57 s on 16 vCPUs (AMD EPYC).", "pydefect, finite-size charge corrections, 15 runs: 2 to 3 s each on 4 vCPUs (AMD EPYC), summing to 38 s.", "Its runs, timed or not, include those on the perfect crystal, and any on an element, but not those behind its hull of competing phases."]}}